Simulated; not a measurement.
{"formula": "Cs2Li2GeO4", "space_group": "P-1", "property": "Seebeck coefficient against doping and temperature", "of": {"carriers": "holes"}, "method": {"name": "Boltzmann equation at a constant relaxation time, on HSE06's bands with spin–orbit coupling, as our own script fitted them to its levels and r²SCAN's", "program": "The DFT code and BoltzTraP2 26.3.1", "known_error": "In our only tests with gaps over 1 eV in r²SCAN, on three oxides and TiCoSb, whose gaps reach 2.2 eV, it fell short of all 14 measured coefficients, typically by a third. Our checks add no k-points between the lines that a note describes, so a value can occasionally be off by several times what they show, above all where many bands cross near an edge, as in a supercell."}, "notes": ["Each mass is that of one parabolic band with as many holes and the same conductivity or Seebeck coefficient.", "The values without an axis are for grains of all orientations side by side. In so low a symmetry the axes are the conductivity's principal ones, which are found anew at each doping and temperature.", "While one sign of carrier conducts, the coefficient depends on how the relaxation time changes with energy, and not on its length. The second set of values has scattering in proportion to the density of states, which in doped crystals missed measurements by more, nearly always falling short, and sometimes had the wrong sign.", "Doping only moves the Fermi level in the static crystal's bands, which is crude at 10²¹ per cm³. Phonon drag and polarons are left out, and whether the crystal can be so doped or so heated isn't calculated.", "The remaining notes are on the crystal's structure and ground state.", "The gap in r²SCAN is typically 20 to 30% too narrow, by our tests."], "caution": "Some of these results are doubtful; see the notes after them.", "structure": {"cell": {"a": 5.678, "b": 5.825, "c": 9.434, "alpha": 84.25, "beta": 76.22, "gamma": 86.99}, "sites": [["Cs", "2i", 0.0174, 0.1487, 0.2875], ["Cs", "2i", 0.2859, 0.7306, 0.016], ["Li", "2i", 0.1946, 0.5866, 0.4215], ["Li", "2i", 0.4322, 0.1835, 0.4397], ["Ge", "2i", 0.3615, 0.3182, 0.7054], ["O", "2i", 0.1426, 0.3599, 0.5958], ["O", "2i", 0.2353, 0.2006, 0.8826], ["O", "2i", 0.4063, 0.8608, 0.3988], ["O", "2i", 0.4811, 0.4291, 0.2902]], "relaxed_in": "r²SCAN", "starting_structure": "a measured one from the Crystallography Open Database"}, "values": {"net_doping_per_cm3": [1e+18, 1e+19, 1e+20, 1e+21], "seebeck_coefficient_microvolt_per_K": {"300 K": [712, 513, 316, 129], "600 K": [782, 583, 385, 190], "900 K": [822, 623, 425, 228]}, "seebeck_coefficient_with_scattering_by_density_of_states_microvolt_per_K": {"300 K": [664, 466, 269, 85], "600 K": [742, 543, 345, 150], "900 K": [788, 589, 391, 195]}, "seebeck_coefficient_by_axis_microvolt_per_K": {"best conducting": {"300 K": [711, 512, 316, 131], "600 K": [784, 586, 388, 193], "900 K": [822, 624, 425, 228]}, "second": {"300 K": [709, 511, 314, 121], "600 K": [770, 572, 373, 175], "900 K": [809, 611, 413, 215]}, "third": {"300 K": [734, 536, 340, 161], "600 K": [820, 622, 424, 230], "900 K": [868, 670, 472, 276]}}, "conductivity_over_relaxation_time_1e18_per_ohm_m_s": {"300 K": [0.0052, 0.051, 0.51, 4.3], "600 K": [0.0031, 0.031, 0.31, 2.7], "900 K": [0.0021, 0.021, 0.21, 1.9]}, "conductivity_over_relaxation_time_by_axis_1e18_per_ohm_m_s": {"best conducting": {"300 K": [0.0086, 0.086, 0.84, 7.1], "600 K": [0.0053, 0.053, 0.52, 4.7], "900 K": [0.0036, 0.036, 0.36, 3.3]}, "second": {"300 K": [0.006, 0.06, 0.59, 4.9], "600 K": [0.0035, 0.035, 0.34, 2.9], "900 K": [0.0022, 0.022, 0.22, 2.0]}, "third": {"300 K": [0.00086, 0.0086, 0.085, 0.78], "600 K": [0.00067, 0.0067, 0.067, 0.63], "900 K": [0.00056, 0.0056, 0.056, 0.54]}}, "fermi_level_below_the_valence_band_top_eV": {"300 K": [-0.16, -0.1, -0.04, 0.04], "600 K": [-0.38, -0.26, -0.14, -0.01], "900 K": [-0.62, -0.44, -0.26, -0.07]}, "conductivity_mass_in_electron_masses": {"300 K": [5.5, 5.5, 5.6, 6.6], "600 K": [9.0, 9.0, 9.1, 10], "900 K": [13, 13, 13, 15]}, "seebeck_mass_in_electron_masses": {"300 K": [5.4, 5.4, 5.4, 5.0], "600 K": [4.7, 4.7, 4.6, 4.4], "900 K": [4.2, 4.2, 4.2, 4.1]}, "highest_power_factor_over_relaxation_time_1e10_W_per_m_K2_s": {"300 K": 7.8, "600 K": 9.8, "900 K": 10}, "doping_at_that_power_factor_per_cm3": {"300 K": 5e+20, "600 K": 1e+21, "900 K": 1e+21}, "seebeck_coefficient_at_that_power_factor_microvolt_per_K": {"300 K": 177, "600 K": 190, "900 K": 228}, "gap_of_these_bands_eV": 5.32}, "ground_state": {"method": "r²SCAN", "program": "dft", "energy_above_hull_meV_per_atom": 0, "magnetic_order": "none"}, "notes_on_the_results": {"notes": ["The holes are so heavy that they may hop rather than move in bands, which the calculation assumes.", "The bands are r²SCAN's, corrected by a fit to HSE06's own levels at 40 k-points. Near the edges the fit misses a point that is left out of it by about 3 meV, on average.", "The bands have a gap of 5.32 eV, against a gap of 4.39 eV in r²SCAN with spin–orbit coupling.", "Within 0.3 eV of their top, the valence bands have maxima at the zone-boundary point k = (0, 0.5, 0.5) (one valley), at the zone-boundary point k = (0, 0, 0.5) (one valley, 0.07 eV lower), at a point near k = (0.03, 0, 0.12) (2 valleys, 0.17 eV lower) and at Γ (one valley, 0.23 eV lower). Here k is in the reciprocal axes of the conventional cell. Valleys with a barrier of under 15 meV between them count as one. Where two bands cross, the interpolation can make the crossing look like a valley.", "The sums count the calculated bands' states within 1.2 eV of the band edges, with BoltzTraP2's limit on the Fermi function's argument (fd._FD_XMAX) set to 60. For the second set, our script finds the mean squared velocity at each energy in bins of 0.005 meV, on up to eight randomly shifted k-meshes.", "BoltzTraP2 interpolated the bands from 652 k-points that symmetry leaves distinct, and misses further points near the edges by about 1 meV. The crystal's lattice planes lie up to 9.1 Å apart, so each k-point near a band edge was put on a line of 12 across the zone, at right angles to those planes. As a check, the sums were repeated with lines of half as many, and with a Fourier series that is smoother from one line to the next, each time with other random shifts. That changes the given tables of Seebeck coefficients and conductivities by 3% or less, with a coefficient's size taken as at least 86 μV/K and at most 500.", "The highest power factor is sought among the dopings of 10¹⁷ to 10²¹ per cm³ that give the coefficient the carriers' own sign, and leave the Fermi level within 0.5 eV of the gap. At 600 and 900 K it is still rising at one of those limits."]}, "run_times": {"this_property": ["r²SCAN+SOC single point with band energies, 4 runs (18 atoms, 32 k-points): from 11 s (bands at 10 k-points) to 37 s (bands at 74 k-points) on 16 vCPUs (AMD EPYC), summing to 1.9 min.", "Gaussian-process model of a hybrid's correction to the bands, 3 runs: 1 to 2 s each on 4 vCPUs, summing to 5 s.", "HSE06+SOC single point with band energies, 2 runs (18 atoms, 18 k-points, light settings): 2.1 min (bands at 12 k-points) and 2.3 min (bands at 18 k-points) on 16 vCPUs (AMD EPYC).", "r²SCAN+SOC single point with band energies, 4 runs (18 atoms, 32 k-points): from 73 s (bands at 117 k-points) to 3.4 min (bands at 116 k-points) on 16 vCPUs (Intel Xeon), summing to 7.5 min.", "BoltzTraP2, band interpolation and Boltzmann transport, 3 runs (18 atoms, 14 bands): from 40 s (439 irreducible k-points) to 47 s (652 irreducible k-points) on 4 vCPUs (AMD EPYC), summing to 2.1 min.", "BoltzTraP2, band interpolation and search for valleys (18 atoms, 14 bands, 192 irreducible k-points): 6 s on 4 vCPUs (AMD EPYC).", "Together these used 3.8 vCPU-hours."]}}